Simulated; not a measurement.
{"formula": "Sr2Rh3CuGa4", "space_group": "P-4m2", "property": "plasma frequency and Fermi velocity", "method": {"name": "r²SCAN", "program": "The DFT code and BoltzTraP2 26.3.1", "known_error": "In our tests on 28 metals, its plasma frequencies missed the measured ones by 13% in the median and were mostly too high, most of all in the magnets Fe and FeSn, at 1.7 and 2.6 times the measured."}, "notes": ["BoltzTraP2 interpolated the bands from 276 irreducible k-points. The sums over the Fermi surface are at 300 K, without spin–orbit coupling. The plasma frequency is Drude's, unscreened. All electrons are taken to have one mean free path λ, which isn't calculated. Correlations that make electrons heavier are left out."], "values": {"plasma_frequency_eV": 4.34, "rms_fermi_velocity_1e5_m_per_s": 5.23, "resistivity_times_mean_free_path_1e-16_ohm_m2": 14.2, "lowest_plasma_frequency_eV": 3.2, "highest_plasma_frequency_eV": 4.81, "resistivity_times_mean_free_path_along_best_axis_1e-16_ohm_m2": 11.5, "resistivity_times_mean_free_path_along_worst_axis_1e-16_ohm_m2": 27.0}, "structure": {"cell": {"a": 4.319, "c": 10.15}, "sites": [["Sr", "2g", 0, 0.5, 0.2462], ["Rh", "1a", 0, 0, 0], ["Rh", "2g", 0, 0.5, 0.6265], ["Cu", "1b", 0.5, 0.5, 0], ["Ga", "1c", 0.5, 0.5, 0.5], ["Ga", "1d", 0, 0, 0.5], ["Ga", "2g", 0, 0.5, 0.8769]], "relaxed_in": "r²SCAN", "starting_structure": "a calculated one from the Alexandria database"}, "ground_state": {"method": "r²SCAN", "program": "dft", "energy_above_hull_meV_per_atom": 68, "magnetic_order": "none"}, "notes_on_the_results": {"notes": ["The plasma frequency is 4.81 eV in the ab plane and 3.20 along c, with a root mean square of 4.34. On their own k-mesh, these sums have 0.50 states per eV and atom at the Fermi level.", "The resistivity times λ is 11.5 × 10⁻¹⁶ Ω m² in the ab plane and 27.0 along c, with a harmonic mean of 14.2."]}, "run_times": {"this_property": ["r²SCAN single point with band energies (10 atoms, 256 k-points, bands at 50 k-points): 32 s on 4 vCPUs (AMD EPYC).", "r²SCAN single point with band energies, 4 runs (10 atoms, 256 k-points): from 16 s (bands at 126 k-points) to 43 s (bands at 320 k-points) on 16 vCPUs (AMD EPYC), summing to 1.9 min.", "BoltzTraP2, band interpolation and Boltzmann transport, 3 runs (10 atoms, 9 bands): from 5 s (126 irreducible k-points) to 6 s (276 irreducible k-points) on 4 vCPUs (AMD EPYC), summing to 17 s.", "Together these used 34 vCPU-minutes."]}}